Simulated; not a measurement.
{"formula": "NaIrTl2H6", "space_group": "P-3m1", "property": "effective masses", "method": {"name": "r²SCAN without spin–orbit coupling or phonons, as the bare bands' conductivity masses, averaged over each edge's carriers at 300 K", "program": "The DFT code and BoltzTraP2 26.3.1", "known_error": "We have no test on the edges of a gap that may lie between d levels, whose masses depend strongly on the functional."}, "notes": ["A carrier's mass is the harmonic mean over directions.", "The distance to the next band is the least at one k-point, among the states within 0.1 eV of the edge.", "The remaining notes are on the crystal's structure and ground state.", "The gap in r²SCAN is typically 20 to 30% too narrow, by our tests."], "structure": {"cell": {"a": 5.419, "c": 5.755}, "sites": [["Na", "1a", 0, 0, 0], ["Ir", "1b", 0, 0, 0.5], ["Tl", "2d", "1/3", "2/3", 0.2756], ["H", "6i", 0.1478, 0.8522, 0.6627]], "relaxed_in": "r²SCAN", "starting_structure": "a calculated one from the Alexandria database"}, "values": {"electron_mass_mₑ": 0.65, "electron_masses_by_direction_mₑ": {"in the ab plane": 0.48, "along c": 2.0}, "electron_density_of_states_mass_mₑ": 1.8, "effective_density_of_conduction_states_at_300_K_per_cm3": 6.1e+19, "conduction_bottom_at": "L", "distance_to_the_next_conduction_band_eV": 1.28, "hole_mass_mₑ": 2.9, "hole_masses_by_direction_mₑ": {"in the ab plane": 3.9, "along c": 1.9}, "hole_density_of_states_mass_mₑ": 8.1, "effective_density_of_valence_states_at_300_K_per_cm3": 5.8e+20, "valence_top_at": "M", "distance_to_the_next_valence_band_eV": 0.0}, "ground_state": {"method": "r²SCAN", "program": "dft", "energy_above_hull_meV_per_atom": 52, "magnetic_order": "none"}, "run_times": {"this_property": ["r²SCAN single point with band energies, 2 runs (10 atoms, 72 k-points): 6 s (bands at 1 k-point) and 11 s (bands at 55 k-points) on 4 vCPUs (Intel Xeon).", "r²SCAN single point with band energies, 4 runs (10 atoms, 72 k-points): from 5 s to 13 s (both of those: bands at 320 k-points) on 16 vCPUs (Intel Xeon), summing to 34 s.", "BoltzTraP2, band interpolation and Boltzmann transport (10 atoms, 3 bands, 554 irreducible k-points): 9 s on 4 vCPUs (AMD EPYC).", "Together these used 11 vCPU-minutes."]}}